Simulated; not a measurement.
{"formula": "BaCu2V2O8", "space_group": "P-1", "property": "altermagnetism and spin splitting", "method": {"name": "r²SCAN+U (U = 3 eV on Cu and 1 eV on V)", "program": "dft", "known_error": "Its classing of a given order agreed with a second analysis for all 137 antiferromagnets in our tests, so it is as sure as the calculated order and structure."}, "notes": ["The remaining notes are on the crystal's structure and ground state.", "In our tests on ten oxides and oxychlorides of divalent Cu, the gap in r²SCAN with a U missed measured ones by 0.4 eV on average, and was from 1.0 too narrow to 0.4 too wide.", "r²SCAN+U can choose the wrong magnetic order, or give one to a crystal that really has none.", "With a U, an order of the d orbitals can distort a crystal far more than it really does."], "structure": {"cell": {"a": 4.956, "b": 5.012, "c": 7.909, "alpha": 88.3, "beta": 73.09, "gamma": 64.49}, "sites": [["Ba", "1a", 0, 0, 0], ["Cu", "2i", 0.3373, 0.8242, 0.4855], ["V", "2i", 0.1836, 0.4033, 0.2712], ["O", "2i", 0.1454, 0.7534, 0.3205], ["O", "2i", 0.1792, 0.5964, 0.6565], ["O", "2i", 0.3029, 0.3369, 0.0514], ["O", "2i", 0.4627, 0.1104, 0.3486]], "relaxed_in": "r²SCAN+U (U = 3 eV on Cu and 1 eV on V)", "starting_structure": "a calculated one from the Open Quantum Materials Database"}, "values": {"is_altermagnet": false, "largest_spin_moment_within_a_sphere_μB": 0.7}, "ground_state": {"method": "r²SCAN+U", "program": "dft", "energy_above_hull_meV_per_atom": 16, "magnetic_order": "antiferromagnetic"}, "notes_on_the_results": {"notes": ["In the calculated order, spins are parallel out to 2.91 Å, and opposed in all of the Cu–Cu pairs at 2.98 Å. The real crystal's pattern can be another.", "It isn't an altermagnet, since a translation takes one spin's atoms to the other's, which makes the two spins' bands the same at every k-point. None of the orders that were searched is one.", "The remaining notes are on the crystal's structure and ground state.", "The crystal's relaxation began in space group R-3 with 13 atoms in the primitive cell, and didn't keep that symmetry.", "The crystal lies 16 meV per atom above another structure of this formula, a measured one (COD 2002467) in space group I-42d."]}}